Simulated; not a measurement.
{"formula": "Ni2MnSe3", "space_group": "P2_1/m", "property": "band gap", "method": {"name": "HSE06, without phonons or spin–orbit coupling", "program": "dft", "known_error": "In our tests HSE06 left no gap in two magnets that are measured to have one of about 1 eV or more."}, "notes": ["The calculation keeps the crystal's symmetry, so it could miss a gap that needs orbitals or charges to order, or atoms to pair.", "The remaining notes are on the crystal's structure and ground state.", "Without a U, r²SCAN+rVV10 can turn an insulating sulfide or selenide with moments into a metal, as r²SCAN did GaV₄S₈ in our tests, though most such metals had no gap in HSE06 either.", "r²SCAN+rVV10 can give a metal moments that are too large, or that the real one lacks, and can choose the wrong order."], "structure": {"cell": {"a": 6.741, "b": 3.603, "c": 9.504, "beta": 101.11}, "sites": [["Ni", "2e", 0.0547, 0.25, 0.4223], ["Ni", "2e", 0.5964, 0.25, 0.0855], ["Mn", "2e", 0.2207, 0.25, 0.7012], ["Se", "2e", 0.5717, 0.25, 0.8338], ["Se", "2e", 0.7273, 0.25, 0.4986], ["Se", "2e", 0.9457, 0.25, 0.1735]], "relaxed_in": "r²SCAN+rVV10", "starting_structure": "a calculated one from the Open Quantum Materials Database"}, "values": {"band_gap_eV": 0.0}, "ground_state": {"method": "r²SCAN+rVV10", "program": "dft", "energy_above_hull_meV_per_atom": 110, "band_gap_eV": 0.0, "magnetic_order": "antiferromagnetic"}, "run_times": {"this_property": ["HSE06 single point with band energies, 2 runs (24 atoms, 42 k-points, bands at 11 k-points, spin-polarised): 73 min to 1.8 h each on 32 vCPUs (Intel Xeon).", "PBEsol+U single point (24 atoms, 8 k-points, spin-polarised): 50 s on 4 vCPUs (AMD EPYC).", "PBEsol+U search for the lowest filling of the orbitals (24 atoms, 8 k-points, spin-polarised, light settings): 54 s on one H100 GPU.", "PBEsol+U single point (24 atoms, 8 k-points, spin-polarised): 24 s on 4 vCPUs (Intel Xeon Platinum 8488C).", "Together these used 97 vCPU-hours and 54 s of an H100."]}}